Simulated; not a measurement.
{"property": "XPS core-level shifts at a defect", "host": "zinc-blende InP", "formula": "InP", "space_group": "F-43m", "defect": "an interstitial P", "symbol": "P_i(+3)", "charge": 3, "series": ["Core-level shifts of the host's atoms around native defects in zinc-blende InP"], "method": "Every value is calculated by DFT, and not measured, in the plane-wave PAW program VASP 6.6.1. The cell has 216 sites, on a lattice from r²SCAN in our DFT code, with one mean-value k-point, a cutoff of 320 eV and the PAW files In and P_GW. The In that gets a hole has In_d instead, whose d shell is in the valence, both with the hole and without, but not in the relaxation or the table of atoms. The start is the lowest state of this charge in an earlier search of many sites, shapes and spins, in r²SCAN and HSE06. Its relaxation is in the meta-GGA r²SCAN, as a closed shell. That state's bonds, charges and core levels are used to choose at most three atoms, within 5.5 Å of the defect. On that structure, r²SCAN, the screened hybrid HSE06 and the GGA PBEsol give each one's binding energy as the difference of two total energies (ΔSCF), without and with a whole core hole. Its electron leaves the cell, the valence electrons relax, and the atoms and the other core electrons are held. The hole has no spin, and there is no spin–orbit coupling. Such an energy holds a constant of the PAW file, so only its shift is given, from a reference in the same supercell. Our own code aligns each cell with the perfect one by its far atoms' core levels, and takes out the potential of a charged defect's images, as Kumagai and Oba's point charges (Phys. Rev. B 89, 195205) in the crystal's calculated static permittivity. Bader charges are from critic2, with the smooth valence density summed in the whole density's basins, so they can differ from all-electron ones. The warm-ups start from neutral atoms' density, which in a charged cell draws a harmless warning from VASP's mixer (BRMIX).", "definitions": "A positive shift is to a higher binding energy. It's that between two peaks of one sample, with one Fermi level, in the limit of few defects. A defect that moves the Fermi level also moves all the peaks together, which isn't counted. A charged defect's own potential is counted, with no screening by free carriers or by a nearby defect of the other sign. The initial-state part is from the Kohn–Sham core level in the ground state, and the screening part is the rest, which is negative where the electrons screen the hole better than at the reference. The final state is the one that an SCF with a closed shell reached, and there are no satellites, widths or intensities. Few atoms lie beside a dilute defect, so a shift doesn't show that its peak could be seen. A small v is a vacancy.", "lab_check": "This method missed its lab check, whose mark was a mean miss of 25%. On 36 shifts of a host's atom with one or two known bonds changed, r²SCAN's mean miss was 0.63 eV, or 56% of the measured shifts' mean size (59% in HSE06 and 52% in PBEsol). Of the 34 that were measured at 0.3 eV or more, it gave 33 the right sign and 1 almost no shift, but it gave the smaller shift of Si–H in silicon the wrong sign. All are lines of O, C, Si, Ge or As, so no metal's line was checked, and none was measured at a lone defect in a bulk crystal. They are of the same bond at a surface, at an interface or in a film, where its strain, screening and charge differ. Our shift was too large in 13 of the 14 where our defect was charged (mostly O–H), and too small in 15 of the 22 where it was neutral. On 6 shifts between two forms of a guest, mostly in heavily doped or implanted samples, r²SCAN's mean miss was 2.55 eV (89%), with every sign right. Most of that miss is from two shifts in SiO₂ between forms of opposite charge, which it made about 2.5 times too large.", "known_error": "In our tests in r²SCAN, a cell about twice as large moved 35 shifts at 16 charged defects by a mean 0.02 eV (1.5% of their mean size) and at most 0.08, and 12 shifts at 6 neutral ones by a mean 0.04 eV (6%) and at most 0.15, at a deep defect in silicon. A cutoff of 600 eV with harder PAW files for the light elements moved 20 shifts by a mean 0.01 eV (0.7%). Like atoms' core levels in the perfect cells differ by up to 0.04 eV, and mostly by under 0.01, so a shift of under 0.1 eV means little. Searching 47 defects again, with three times the random moves, found a state that was over 0.1 eV lower at 5 of their 154 stable charges (3%), all in oxides.", "notes": ["With one k-point, atoms that should be alike beside a deep defect in silicon can differ in their places and shifts, and the most shifted of them is the one given. This host's narrow gap probably gives it the same error.", "In our tests on a few gas molecules, the frozen core of this PAW file for P made P 2p shifts about 8% larger than all-electron ΔSCF's in PySCF."], "lines": [{"line": "P 2p", "atom": "P1", "which": "part of the defect itself, on no site of P's own or sharing one", "neighbours_in_r²SCAN": "4 P at 2.36 to 2.38 Å", "Bader_charge_in_r²SCAN_e": 0.11, "against": "the line of P in the perfect crystal", "note": "With the hole the far atoms feel only part of the charge that they do of a hole in the perfect crystal (57% in r²SCAN and 70% in HSE06). So some charge may have fallen towards that hole, or another final state may lie close by, and this shift is less sure.", "shift_eV": {"r²SCAN": 3.09, "HSE06": 3.29}, "no_value": {"PBEsol": "With the core hole, the far atoms feel about half of the usual charge or less, by a rough test of ours. So unless a filled defect level is only polarised, the valence band may have given the defect much of an electron, leaving a hole spread over the cell, whose energy this cell can't give."}, "agreement_between_methods": "The two methods agree on the sign. They span 0.20 eV, or 6% of their mean size.", "parts_in_r²SCAN_eV": {"initial_state": 3.2, "screening": -0.11}, "alignment_and_images_included_in_r²SCAN_eV": 0.54, "reference_sites_in_r²SCAN": [{"neighbours": "4 In at 2.56 Å", "Bader_charge_e": -0.82}]}, {"line": "In 3d", "atom": "In18", "which": "of the In at and around the defect, the one with the largest initial-state shift, which is on or near a site of its own, 5.2 Å from the nearest part of the defect", "neighbours_in_r²SCAN": "4 P at 2.54 to 2.83 Å", "Bader_charge_in_r²SCAN_e": 0.81, "against": "the line of In in the perfect crystal", "note": "With the hole the far atoms feel only part of the charge that they do of a hole in the perfect crystal (58% in r²SCAN, 69% in HSE06 and 73% in PBEsol). So some charge may have fallen towards that hole, or another final state may lie close by, and this shift is less sure.", "shift_eV": {"r²SCAN": 0.73, "HSE06": 0.78, "PBEsol": 0.69}, "agreement_between_methods": "The three methods agree on the sign. They span 0.09 eV, or 12% of their mean size.", "parts_in_r²SCAN_eV": {"initial_state": 0.87, "screening": -0.14}, "alignment_and_images_included_in_r²SCAN_eV": 0.51, "reference_sites_in_r²SCAN": [{"neighbours": "4 P at 2.56 Å", "Bader_charge_e": 0.82}]}], "structure_in_r²SCAN": {"shape": "One P lies between the sites, with 4 P at 2.36 to 2.38 Å.", "largest_force_eV_per_Å": 0.02, "triplet_above_the_closed_shell_at_this_structure_and_k_point_eV": 1.14, "primitive_cell_Å": ["2.9534 -2.9534 0.0000", "-2.9534 0.0000 -2.9533", "2.9534 2.9534 0.0000"], "supercell_matrix": [[-3, -6, -3], [-3, 0, 3], [-3, 0, -3]], "nearest_image_Å": 17.7}, "run_times": ["r²SCAN relaxation in VASP, with core levels and a triplet's single point (217 atoms): 1,795 s on 16 vCPUs (AMD EPYC).", "r²SCAN relaxation of the perfect cell in VASP, with core levels (216 atoms): 286 s on 16 vCPUs (Intel Xeon).", "r²SCAN single point in VASP, and its Bader charges in critic2, 2 runs (216 to 217 atoms): 379 to 446 s each on 16 vCPUs (AMD EPYC, Intel Xeon).", "r²SCAN single points without a core hole and with each, in VASP, from a semilocal warm-up, 4 runs (216 to 217 atoms): 601 to 1,050 s each on 16 vCPUs (AMD EPYC, Intel Xeon).", "HSE06 single point without a core hole, in VASP, from a semilocal warm-up, 4 runs (216 to 217 atoms): 1,624 to 2,700 s each on 16 vCPUs (AMD EPYC, Intel Xeon).", "HSE06 single point with a core hole, in VASP, from a semilocal warm-up, 4 runs (216 to 217 atoms): 1,568 to 2,738 s each on 16 vCPUs (AMD EPYC, Intel Xeon).", "PBEsol single points without a core hole and with each, in VASP, from a semilocal warm-up, 4 runs (216 to 217 atoms): 291 to 879 s each on 16 vCPUs (AMD EPYC, Intel Xeon).", "PBEsol single point without a core hole, in VASP, from a semilocal warm-up (216 atoms): 126 s on 16 vCPUs (Intel Xeon)."]}